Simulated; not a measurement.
{"material": "amorphous Si₀.₉Y₀.₁O₁.₆₇N₀.₁₉ on GaN", "family": "amorphous insulators on GaN and silicon carbide", "design": {"channel": "GaN", "host": "Si", "guest": "Y", "share": 0.1, "nitrogen": 0.1}, "what": "one cell of amorphous Si₀.₉Y₀.₁O₁.₆₇N₀.₁₉", "formula": "Y4N8O66Si36", "method": "Quenched from the melt with the learned potential PET-MAD, which also gave the vibrations, and relaxed with its cell in r²SCAN (our DFT code). The gap with vibrations is from one snapshot, so its difference from the gap at rest is noisy. A gap is at Γ. It passes over one filled level for every 20 anions, and up to as many empty ones that are spread over fewer than ten atoms. The optical permittivity is from r²SCAN in VASP.", "check_against_measurements": {"summary": "Barriers for holes were compared with 18 photoemission values from three groups, mostly of simple oxides on GaN. A change of insulator within one group's values was 0.63 eV off, against 1.03 eV for predicting no change, but among the metal oxides alone it was hardly better than predicting no change. Barriers for electrons failed the same check (1.6 eV off, no better than no change), and oxynitrides, the interface's own dipole and the other properties are unchecked.", "properties": {"barrier for holes": {"bar": "missed, with an error in a change of 0.63 eV, where 0.5 was allowed and predicting no change gives 1.03", "least_change_taken_as_resolved": "0.65 eV"}}, "failed": {"barrier for electrons": "an error in a change of 1.63 eV, against a bar of 0.50 and 1.60 for predicting no change"}}, "known_limit": "Against 12 measured cases on GaN and SiC, ten of this method's conduction edges were within about 0.8 eV, as often high as low. MgO's was about 3 eV too low, and that of an oxide of Al and Ti 1.5 eV too high. So a change in the barrier for electrons between insulators was no better than predicting none.", "caveats": ["By our own rule, a cell is partly crystallised if its cations' strongest Bragg peak is over half a perfect crystal's. Glassy ones have 0.15 to 0.4 of it, and some lie between.", "The hybrid's gaps of these glasses can miss those of real films by about 2 eV either way. Silica's is 9.9 eV against a measured 8.9 (Afanas'ev and Stesmans, 2000), and MgO's barriers on GaN are 2.3 eV for holes and 0.1 for electrons, against a measured 1.2 and 2.8 (Supardan and colleagues, 2019)."], "quench_ps": 13.8, "partly_crystallised": false, "density_g_cm3": 2.568, "optical_permittivity_zz": 2.448, "gap_ev": {"r2scan": 4.463, "hse06": 5.421, "dielectric_dependent_pbe0": 7.645, "dielectric_dependent_pbe0_with_vibrations": 7.91}, "cations": {"Si": {"anions_around": 4.056, "median_bond_angstrom": 1.631}, "Y": {"anions_around": 6.0, "median_bond_angstrom": 2.355}}, "largest_force_left_ev_angstrom": 0.03, "structure_from_learned_potential": {"lattice_angstrom": [[11.758, 0.0, 0.0], [0.0, 11.758, 0.0], [0.0, 0.0, 11.758]], "sites_fractional": [["O", 0.4958, 0.9872, 0.3536], ["O", 0.4746, 0.2244, 0.3032], ["O", 0.5946, 0.3652, 0.526], ["Si", 0.1778, 0.9759, 0.1344], ["Si", 0.2657, 0.1506, 0.611], ["O", 0.9669, 0.3851, 0.9436], ["O", 0.6608, 0.0903, 0.2632], ["Si", 0.3555, 0.2348, 0.2261], ["Si", 0.0862, 0.7147, 0.3865], ["O", 0.0996, 0.3784, 0.3985], ["Si", 0.2085, 0.9435, 0.7412], ["N", 0.9413, 0.1656, 0.9858], ["O", 0.9671, 0.4817, 0.7321], ["Si", 0.6207, 0.5719, 0.164], ["Si", 0.2067, 0.3066, 0.4326], ["Si", 0.5807, 0.666, 0.3915], ["Si", 0.9629, 0.9813, 0.6718], ["N", 0.2117, 0.6561, 0.3986], ["Si", 0.6466, 0.4808, 0.5789], ["O", 0.5963, 0.7983, 0.4344], ["O", 0.1925, 0.4469, 0.7268], ["O", 0.3682, 0.6171, 0.573], ["Si", 0.253, 0.4198, 0.0501], ["Si", 0.3093, 0.8542, 0.9692], ["O", 0.8464, 0.46, 0.2567], ["O", 0.8528, 0.2608, 0.8065], ["O", 0.0936, 0.6584, 0.6845], ["Si", 0.4971, 0.8895, 0.452], ["O", 0.0316, 0.775, 0.5037], ["Si", 0.6095, 0.233, 0.5695], ["O", 0.3799, 0.7376, 0.9607], ["O", 0.9044, 0.9314, 0.3374], ["O", 0.63, 0.5826, 0.4903], ["O", 0.3924, 0.1319, 0.1404], ["O", 0.6751, 0.1307, 0.8198], ["Si", 0.5451, 0.1167, 0.3477], ["Si", 0.2187, 0.0766, 0.3646], ["N", 0.7601, 0.5576, 0.8327], ["O", 0.7236, 0.2848, 0.347], ["O", 0.5036, 0.6183, 0.1113], ["O", 0.2434, 0.9945, 0.2557], ["O", 0.5069, 0.2162, 0.6575], ["O", 0.5974, 0.1402, 0.4696], ["Si", 0.0334, 0.4978, 0.9907], ["O", 0.8822, 0.146, 0.3574], ["O", 0.3364, 0.522, 0.0079], ["O", 0.8657, 0.0505, 0.7383], ["O", 0.7813, 0.7474, 0.9635], ["N", 0.0326, 0.982, 0.1435], ["O", 0.7744, 0.465, 0.6217], ["Y", 0.0278, 0.4812, 0.2719], ["Si", 0.9713, 0.2594, 0.8875], ["O", 0.368, 0.8298, 0.4616], ["O", 0.9396, 0.0192, 0.5424], ["Y", 0.4879, 0.0969, 0.7916], ["O", 0.6204, 0.4409, 0.2109], ["O", 0.3952, 0.1748, 0.9193], ["O", 0.6903, 0.8946, 0.1162], ["O", 0.626, 0.1047, 0.0405], ["Si", 0.7399, 0.3819, 0.2484], ["Si", 0.2017, 0.3212, 0.7993], ["O", 0.3188, 0.3722, 0.4774], ["Si", 0.9904, 0.7335, 0.6258], ["O", 0.2913, 0.2598, 0.7113], ["O", 0.2143, 0.0722, 0.0383], ["O", 0.2298, 0.8576, 0.0813], ["O", 0.3983, 0.9639, 0.9732], ["O", 0.9556, 0.8472, 0.696], ["N", 0.124, 0.4654, 0.0961], ["O", 0.866, 0.9483, 0.9901], ["O", 0.7118, 0.5663, 0.0613], ["O", 0.5234, 0.5816, 0.8909], ["Si", 0.3355, 0.6765, 0.4526], ["Si", 0.9534, 0.0388, 0.4082], ["Si", 0.845, 0.5428, 0.7109], ["Si", 0.4344, 0.6144, 0.9923], ["O", 0.6254, 0.3781, 0.8937], ["O", 0.5712, 0.4959, 0.6984], ["Si", 0.3508, 0.0925, 0.016], ["Si", 0.808, 0.8425, 0.0563], ["O", 0.7363, 0.2086, 0.6203], ["Si", 0.7827, 0.159, 0.7395], ["O", 0.7729, 0.2734, 0.1573], ["Si", 0.7996, 0.6108, 0.9656], ["O", 0.2271, 0.8773, 0.8592], ["O", 0.4472, 0.6463, 0.3702], ["O", 0.2397, 0.8573, 0.6351], ["Si", 0.3351, 0.9408, 0.5733], ["Y", 0.3735, 0.4478, 0.6238], ["O", 0.2393, 0.3472, 0.9281], ["Si", 0.0899, 0.5415, 0.7545], ["O", 0.1035, 0.5618, 0.8886], ["N", 0.2488, 0.2128, 0.3229], ["O", 0.9862, 0.6326, 0.3456], ["O", 0.0848, 0.0613, 0.3867], ["O", 0.9259, 0.5834, 0.0133], ["O", 0.0824, 0.2531, 0.8038], ["O", 0.8747, 0.6586, 0.6425], ["Si", 0.9337, 0.0496, 0.059], ["O", 0.89, 0.7996, 0.1578], ["O", 0.4802, 0.9431, 0.5815], ["O", 0.0867, 0.8159, 0.2863], ["Si", 0.7832, 0.1806, 0.2698], ["Si", 0.6876, 0.0302, 0.1314], ["Si", 0.9775, 0.876, 0.2335], ["O", 0.823, 0.0727, 0.1581], ["O", 0.3245, 0.3452, 0.1469], ["O", 0.1682, 0.2239, 0.5442], ["Y", 0.7248, 0.246, 0.9691], ["O", 0.0893, 0.0117, 0.7224], ["N", 0.3122, 0.0408, 0.7017], ["N", 0.2929, 0.0556, 0.4922], ["O", 0.6495, 0.6511, 0.2733], ["Si", 0.6202, 0.4998, 0.8343]]}, "structure_after_r2scan": {"lattice_angstrom": [[11.729, 0.358, -0.02], [0.358, 11.96, 0.181], [-0.02, 0.181, 11.697]], "sites_fractional": [["O", 0.4998, 0.9972, 0.3645], ["O", 0.4715, 0.2255, 0.2979], ["O", 0.6008, 0.3846, 0.5179], ["Si", 0.1751, 0.9694, 0.1412], ["Si", 0.257, 0.1408, 0.6101], ["O", 0.9652, 0.3816, 0.9409], ["O", 0.6614, 0.0939, 0.2684], ["Si", 0.352, 0.2231, 0.223], ["Si", 0.0917, 0.7117, 0.3915], ["O", 0.099, 0.3755, 0.3849], ["Si", 0.2126, 0.9432, 0.7455], ["N", 0.937, 0.1644, 0.9825], ["O", 0.9678, 0.4838, 0.7281], ["Si", 0.6162, 0.5768, 0.1617], ["Si", 0.2048, 0.2991, 0.427], ["Si", 0.5895, 0.677, 0.3835], ["Si", 0.9637, 0.9815, 0.6707], ["N", 0.2225, 0.6667, 0.416], ["Si", 0.6505, 0.4937, 0.5767], ["O", 0.6066, 0.8045, 0.4268], ["O", 0.1925, 0.438, 0.7196], ["O", 0.3933, 0.5998, 0.5668], ["Si", 0.254, 0.4126, 0.044], ["Si", 0.3029, 0.8483, 0.9783], ["O", 0.8365, 0.4575, 0.2674], ["O", 0.8531, 0.2635, 0.8013], ["O", 0.0943, 0.6537, 0.6814], ["Si", 0.5051, 0.8929, 0.4578], ["O", 0.0234, 0.7731, 0.5013], ["Si", 0.6125, 0.2531, 0.5642], ["O", 0.3626, 0.7273, 0.957], ["O", 0.9035, 0.9337, 0.3374], ["O", 0.6421, 0.5946, 0.4846], ["O", 0.3925, 0.1161, 0.1463], ["O", 0.6736, 0.1425, 0.8153], ["Si", 0.5455, 0.1222, 0.3545], ["Si", 0.2172, 0.069, 0.3662], ["N", 0.7581, 0.5664, 0.8325], ["O", 0.7151, 0.2818, 0.3471], ["O", 0.4938, 0.6185, 0.1101], ["O", 0.242, 0.9843, 0.2619], ["O", 0.5087, 0.2539, 0.6556], ["O", 0.5895, 0.1539, 0.4774], ["Si", 0.0308, 0.4895, 0.9856], ["O", 0.8825, 0.146, 0.3521], ["O", 0.3383, 0.511, 0.0051], ["O", 0.8679, 0.0548, 0.7383], ["O", 0.78, 0.7519, 0.9702], ["N", 0.0292, 0.9795, 0.1452], ["O", 0.7799, 0.4759, 0.6206], ["Y", 0.0165, 0.4803, 0.2629], ["Si", 0.9706, 0.2589, 0.8849], ["O", 0.3808, 0.831, 0.4735], ["O", 0.9321, 0.0162, 0.5404], ["Y", 0.483, 0.1189, 0.7799], ["O", 0.6147, 0.4496, 0.2153], ["O", 0.3891, 0.1548, 0.9226], ["O", 0.6897, 0.9044, 0.1187], ["O", 0.6206, 0.1166, 0.0432], ["Si", 0.7337, 0.3828, 0.2528], ["Si", 0.203, 0.3147, 0.7961], ["O", 0.316, 0.3579, 0.4722], ["Si", 0.9887, 0.7358, 0.6272], ["O", 0.2918, 0.2454, 0.7104], ["O", 0.2126, 0.0652, 0.0462], ["O", 0.2244, 0.85, 0.0911], ["O", 0.3958, 0.9452, 0.9912], ["O", 0.9624, 0.8491, 0.6988], ["N", 0.1231, 0.4561, 0.0916], ["O", 0.8634, 0.9508, 0.9908], ["O", 0.7064, 0.5692, 0.0579], ["O", 0.5195, 0.5833, 0.8897], ["Si", 0.35, 0.678, 0.4577], ["Si", 0.9525, 0.0361, 0.4065], ["Si", 0.8443, 0.551, 0.7103], ["Si", 0.4267, 0.6073, 0.9905], ["O", 0.6316, 0.3852, 0.8931], ["O", 0.5775, 0.5031, 0.6967], ["Si", 0.3501, 0.0748, 0.0236], ["Si", 0.8068, 0.8469, 0.058], ["O", 0.7387, 0.2184, 0.6153], ["Si", 0.7839, 0.1662, 0.7376], ["O", 0.7711, 0.2802, 0.1582], ["Si", 0.7953, 0.6155, 0.9658], ["O", 0.219, 0.8861, 0.8703], ["O", 0.4559, 0.6625, 0.3647], ["O", 0.2537, 0.8525, 0.6485], ["Si", 0.3425, 0.9348, 0.5816], ["Y", 0.3832, 0.4292, 0.6123], ["O", 0.245, 0.3435, 0.9218], ["Si", 0.0903, 0.5356, 0.7488], ["O", 0.1, 0.5523, 0.8836], ["N", 0.2466, 0.2018, 0.3212], ["O", 0.0036, 0.6257, 0.3481], ["O", 0.0836, 0.0567, 0.3904], ["O", 0.9223, 0.5773, 0.0138], ["O", 0.0856, 0.2506, 0.8054], ["O", 0.8723, 0.6695, 0.6486], ["Si", 0.9299, 0.0486, 0.0568], ["O", 0.8913, 0.8022, 0.1608], ["O", 0.4887, 0.9423, 0.5876], ["O", 0.0866, 0.811, 0.2881], ["Si", 0.7792, 0.182, 0.2671], ["Si", 0.6836, 0.0372, 0.134], ["Si", 0.9762, 0.8751, 0.2348], ["O", 0.8178, 0.0777, 0.1543], ["O", 0.3242, 0.3318, 0.1399], ["O", 0.163, 0.2225, 0.5418], ["Y", 0.7249, 0.2466, 0.9692], ["O", 0.0914, 0.0116, 0.7125], ["N", 0.315, 0.035, 0.7053], ["N", 0.2878, 0.0471, 0.4972], ["O", 0.6519, 0.659, 0.2619], ["Si", 0.6223, 0.5068, 0.8328]]}, "run_times": ["r²SCAN and HSE06 on the channel's crystal in our DFT code (4 atoms): 11 s on 16 vCPUs (Intel Xeon).", "melt, quench and vibrations of the glass with PET-MAD, 6 runs (114 atoms): 2,465 to 4,131 s each on 4 vCPUs (AMD EPYC).", "r²SCAN relaxation of the glass in our DFT code, 6 runs (114 atoms): 252 to 622 s each on 16 vCPUs (Intel Xeon).", "levels of the glass in our DFT code, once with HSE06 and twice with dielectric-dependent PBE0, 6 runs (114 atoms): 255 to 846 s each on 16 vCPUs (Intel Xeon).", "melt and quench of the insulator on the channel with PET-MAD, 10 runs (297 atoms): 1,230 to 1,761 s each on 16 vCPUs (AMD EPYC).", "r²SCAN relaxation of the stack in our DFT code, 10 runs (387 atoms): 544 to 1,233 s each on 16 vCPUs (Intel Xeon)."]}